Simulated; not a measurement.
{"material": "Fd-3m ScNi₂(111) on P6₃/mmc CuS(0001)", "family": "joints between two conductors", "design": {"substrate": "CuS", "film": "ScNi2", "fit": 1}, "method": "One abrupt interface between two stoichiometric slabs in vacuum, at 0 K, with the film strained to the substrate. Indices are on the axes of each space group's standard setting. Each crystal was relaxed beforehand in r²SCAN+rVV10 in VASP. The learned potential PET-MAD ranked its faces and endings, and with D3 chose the arrangement, and but for magnetic metals and some other magnets set the film's thinning and inner displacements and each slab's far face, which DFT holds as they are. r²SCAN+rVV10 in our DFT code (PAW, 480 eV, dipole correction) relaxed up to 6 Å on each side of the interface, and the same atoms of each slab alone, for up to three pairs of endings. The values are those of the pair with the highest work of separation less the cost of its two cuts, which is the potential's less what the bare slabs gain in DFT.", "check_against_measurements": {"summary": "The works were compared with published values for 30 pairs. The 6 pairs of solid elements, whose values rest on estimated surface energies, were 0.27 J/m² off (root mean square), but the 24 of a metal on a carbide, nitride or boride, mostly measured as liquid drops and then raised by 28% (the median by which the solid metals' calculated surface energies exceed their liquids' measured surface tensions), were 1.3 J/m² too high on average, and their differences hardly beat predicting none (1.15 against 1.26 J/m²). The work functions of 41 faces, nearly all of elements, were 0.31 eV off, and 0.11 eV too low on average. Works between other compounds, and the distance, are unchecked. About a fifth of the library was added after this comparison: most of its magnets, ordered alloys and semimetals, every crystal of over 24 atoms, and those with Pr, Nd or a noble gas.", "properties": {"work of separation": {"bar": "missed, with an error in a change of 1.18 J/m², against a bar of 0.45 and 1.44 for predicting no change", "least_change_taken_as_resolved": "1.45 J/m²"}, "contact potential": {"bar": "missed, with an error in a change of 0.41 eV, against a bar of 0.30 and 0.82 for predicting no change", "least_change_taken_as_resolved": "0.45 eV"}}}, "warnings": ["Nothing tests how far the two crystals would react in time, or whether this interface could be grown. Other faces, endings or oxygen contents can give very different values."], "caution": "Some of these results are doubtful; see the notes after them.", "substrate": {"formula": "CuS", "space_group": "P6_3/mmc", "lattice_lengths_A": [3.755, 3.755, 16.253], "face": "(0001)", "cells_in_the_ending": 1, "outer_planes_before_relaxing": "Cu, S at 0.7 Å, S at 2.8 Å", "on_the_relaxed_bare_face": "each element's outermost atom lies at a depth of 0.0 Å for Cu and 0.2 Å for S", "bare_work_function_eV": 3.76}, "film": {"formula": "ScNi2", "space_group": "Fd-3m", "lattice_lengths_A": [6.838, 6.838, 6.838], "face": "(111)", "cells_in_the_ending": 1, "outer_planes_before_relaxing": "Sc, Ni at 0.5 Å, Sc at 1.0 Å, Ni₃ at 2.5 Å", "on_the_relaxed_bare_face": "each element's outermost atom lies at a depth of 0.0 Å for Sc and 0.4 Å for Ni", "note": "The lattice lengths are the unstrained crystal's, and the bare levels the strained film's.", "bare_work_function_eV": 3.78}, "fit": "4 cells of ScNi₂(111) on 7 of CuS(0001), with [1-10] along [5-4-10], in 85.5 Å² and 156 atoms; the film is strained by +2.7% and +2.7% in the plane and −1.8% along its normal", "values": {"work_of_separation_J_per_m2": 3.94, "shortest_distance_across_A": 2.14, "contact_potential_eV": 0.03}, "standard_errors": {}, "definitions": {"work_of_separation_J_per_m2": "The energy to part the interface into two relaxed slabs, with the film still strained.", "shortest_distance_across_A": "The shortest distance between an atom of the substrate and one of the film.", "contact_potential_eV": "The film's work function less the substrate's, on the bare faces that join."}, "search": ["the learned potential PET-MAD, with D3's dispersion, relaxed 96 placings of 6 pairs of endings, and has a work of separation of 4.16 J/m² for this one", "CuS ends, before relaxing and in one cell of its face, in Cu, S at 0.7 Å, S at 2.8 Å", "ScNi₂ ends, before relaxing and in one cell of its face, in Sc, Ni at 0.5 Å, Sc at 1.0 Å, Ni₃ at 2.5 Å"], "other_endings": ["in the same DFT with ScNi₂ ending in Sc, Ni₃ at 1.5 Å, Sc at 3.0 Å, which ranks 0.76 J/m² behind: contact potential −0.92 eV and work of separation 3.45 J/m², with a bare work function of 2.83 eV for ScNi₂ and Ni–S nearest across (its joined cell's furthest atom, of S, moved 1.99 Å; less sure, for a rearranged joined cell and the start of a reaction or of mixing)", "in the same DFT with CuS ending in CuS, Cu at 2.3 Å, which ranks 0.95 J/m² behind: contact potential −1.84 eV and work of separation 2.98 J/m², with a bare work function of 5.63 eV for CuS and Ni–S nearest across (its joined cell's furthest atom, of S, moved 1.72 Å; less sure, for a rearranged joined cell and the start of a reaction or of mixing)"], "bonding": "shortest distance across 2.14 Å (Ni–S, the film's atom first); contacts within 1.17 times their covalent radii and 0.7 Å of both atoms' shortest: Ni–S 7.0 per nm² at 2.14–2.52 Å, Sc–S 17.5 per nm² at 2.36–2.67 Å, Ni–Cu 5.8 per nm² at 2.70–2.94 Å, Sc–Cu 7.0 per nm² at 2.85–3.22 Å", "structure": {"cell_A": [[-1.877, 9.756, 0.0], [-7.51, -6.504, 0.0], [0.0, 0.0, 38.4]], "symbols": "Cu S Cu S S Cu Cu S Cu S S Cu Cu S Cu S S Cu Cu S Cu S S Cu Cu S Cu S S Cu Cu S Cu S S Cu Cu S Cu S S Cu Cu S Cu S S Cu Cu S Cu S S Cu Cu S Cu S S Cu Cu S Cu S S Cu Cu S Cu S S Cu Cu S Cu S S Cu Cu S Cu S S Cu Ni Ni Ni Sc Ni Sc Ni Ni Ni Sc Ni Sc Ni Ni Ni Sc Ni Sc Ni Ni Ni Sc Ni Sc Ni Ni Ni Sc Ni Sc Ni Ni Ni Sc Ni Sc Ni Ni Ni Sc Ni Sc Ni Ni Ni Sc Ni Sc Ni Ni Ni Sc Ni Sc Ni Ni Ni Sc Ni Sc Ni Ni Ni Sc Ni Sc Ni Ni Ni Sc Ni Sc", "substrate_atoms": 84, "positions_from_the_learned_potential_A": [[-5.64, -1.09, 6.53], [-3.76, -2.17, 6.55], [-3.75, -2.17, 8.82], [-5.63, -3.26, 9.56], [-5.63, -3.25, 11.66], [-5.63, -1.08, 12.35], [-3.76, -2.17, 14.68], [-5.63, -1.08, 14.68], [-5.57, -1.12, 17.02], [-5.67, -3.28, 17.66], [-5.79, -1.42, 20.51], [-2.14, -0.74, 19.4], [-7.52, 2.16, 6.53], [-5.64, 1.08, 6.55], [-5.63, 1.08, 8.82], [-7.51, -0.0, 9.56], [-7.51, 0.0, 11.66], [-7.51, 2.17, 12.35], [-5.63, 1.08, 14.68], [-7.51, 2.17, 14.68], [-7.52, 2.22, 17.13], [-7.47, -0.01, 17.5], [-7.47, 1.65, 20.87], [-4.39, 0.25, 20.02], [-3.76, 2.16, 6.53], [-1.88, 1.08, 6.55], [-1.87, 1.08, 8.82], [-3.75, -0.0, 9.56], [-3.76, 0.0, 11.66], [-3.76, 2.17, 12.35], [-1.88, 1.08, 14.68], [-3.76, 2.17, 14.68], [-3.72, 2.12, 17.16], [-3.73, -0.05, 17.87], [-3.51, 2.1, 20.82], [-7.68, -3.39, 19.21], [-5.64, 5.42, 6.53], [-3.76, 4.33, 6.55], [-3.75, 4.33, 8.82], [-5.63, 3.25, 9.56], [-5.63, 3.25, 11.66], [-5.63, 5.42, 12.35], [-3.76, 4.34, 14.68], [-5.63, 5.42, 14.68], [-5.6, 5.51, 16.92], [-5.61, 3.32, 17.71], [-5.52, 4.32, 19.61], [-3.48, 5.3, 19.76], [-7.52, -4.34, 6.53], [-7.52, 4.33, 6.55], [-7.51, 4.33, 8.82], [-9.39, 3.25, 9.56], [0.0, 0.0, 11.66], [-7.51, -4.34, 12.35], [-7.51, 4.34, 14.68], [-7.51, -4.34, 14.68], [-7.48, -4.61, 16.99], [-1.97, 9.58, 17.92], [-6.65, -4.76, 20.93], [-5.01, -3.59, 19.79], [-1.88, 5.42, 6.53], [-7.52, -2.17, 6.55], [-7.51, -2.17, 8.82], [-1.88, 3.25, 9.56], [-1.88, 3.25, 11.66], [-1.88, 5.42, 12.35], [-7.51, -2.17, 14.68], [-1.88, 5.42, 14.68], [-1.78, 5.27, 16.98], [-1.77, 3.12, 17.63], [-1.44, 4.57, 20.64], [-7.55, -0.28, 19.64], [-1.88, -1.09, 6.53], [-1.88, 7.58, 6.55], [-1.87, 7.58, 8.82], [-3.75, 6.5, 9.56], [-3.76, 6.5, 11.66], [-1.88, -1.08, 12.35], [-1.88, 7.59, 14.68], [-1.88, -1.08, 14.68], [-1.88, -1.32, 16.99], [-3.64, 6.3, 17.66], [-3.97, 7.27, 20.89], [-9.23, 2.92, 20.12], [-7.25, 1.59, 31.87], [-2.14, 8.92, 31.87], [-6.79, -0.8, 31.87], [-1.64, 6.49, 30.79], [-8.21, 2.69, 30.04], [-6.33, 0.53, 29.64], [-7.27, -5.97, 28.15], [-6.79, 2.97, 28.15], [-8.68, 1.33, 28.15], [-6.34, 0.49, 26.69], [-1.62, 6.47, 26.19], [-8.19, 2.68, 25.8], [-5.41, -0.62, 24.31], [-7.72, 0.18, 24.22], [-5.94, 1.82, 24.27], [-8.39, 2.99, 22.89], [-6.22, 0.31, 22.23], [-1.71, 6.67, 21.95], [-6.31, -3.29, 31.87], [-1.2, 4.04, 31.87], [-7.73, 4.08, 31.87], [-0.7, 1.61, 30.79], [-7.27, -2.18, 30.04], [-5.39, -4.35, 29.64], [-8.21, -1.09, 28.15], [-5.85, -1.91, 28.15], [-7.74, -3.55, 28.15], [-5.42, -4.35, 26.7], [-0.72, 1.65, 26.21], [-7.28, -2.18, 25.68], [-6.35, 4.26, 24.32], [-6.78, -4.53, 24.33], [-4.82, -3.04, 24.36], [-7.24, -2.32, 22.59], [-5.19, -4.31, 22.41], [-1.32, 1.52, 21.76], [-3.5, 4.84, 31.87], [-5.89, 5.67, 31.87], [-3.04, 2.45, 31.87], [-5.39, 3.24, 30.79], [-4.45, 5.95, 30.04], [-2.58, 3.78, 29.64], [-3.52, -2.72, 28.15], [-3.04, 6.22, 28.15], [-4.92, 4.58, 28.15], [-2.56, 3.81, 26.69], [-5.41, 3.19, 26.22], [-4.45, 5.97, 25.86], [-1.65, 2.74, 24.23], [-4.02, 3.46, 24.31], [-2.16, 5.14, 24.24], [-4.44, 5.73, 22.97], [-2.77, 3.82, 22.26], [-5.56, 3.11, 21.77], [-2.56, -0.04, 31.87], [-4.96, 0.79, 31.87], [-3.98, 7.33, 31.87], [-4.45, -1.64, 30.79], [-3.52, 1.07, 30.04], [-1.64, -1.1, 29.64], [-4.46, 2.16, 28.15], [-2.1, 1.34, 28.15], [-3.99, -0.29, 28.15], [-1.6, -1.08, 26.72], [-4.45, -1.64, 26.25], [-3.5, 1.08, 25.92], [-2.52, 7.65, 24.3], [-2.96, -1.34, 24.4], [-1.18, 0.34, 24.29], [-3.75, 1.05, 23.11], [-1.58, -0.94, 22.34], [-4.16, -1.76, 22.17]], "relaxed_positions_A": [[-5.64, -1.09, 6.53], [-3.76, -2.17, 6.55], [-3.75, -2.17, 8.82], [-5.63, -3.26, 9.56], [-5.63, -3.25, 11.66], [-5.63, -1.08, 12.35], [-3.76, -2.17, 14.68], [-5.63, -1.08, 14.68], [-5.6, -1.17, 17.06], [-5.67, -3.33, 17.66], [-5.8, -1.43, 20.55], [-2.17, -0.77, 19.37], [-7.52, 2.16, 6.53], [-5.64, 1.08, 6.55], [-5.63, 1.08, 8.82], [-7.51, -0.0, 9.56], [-7.51, 0.0, 11.66], [-7.51, 2.17, 12.35], [-5.63, 1.08, 14.68], [-7.51, 2.17, 14.68], [-7.53, 2.2, 17.18], [-7.49, -0.02, 17.52], [-7.48, 1.7, 20.89], [-4.44, 0.26, 20.06], [-3.76, 2.16, 6.53], [-1.88, 1.08, 6.55], [-1.87, 1.08, 8.82], [-3.75, -0.0, 9.56], [-3.76, 0.0, 11.66], [-3.76, 2.17, 12.35], [-1.88, 1.08, 14.68], [-3.76, 2.17, 14.68], [-3.77, 2.11, 17.3], [-3.76, -0.07, 17.88], [-3.46, 2.08, 20.84], [-7.75, -3.41, 19.25], [-5.64, 5.42, 6.53], [-3.76, 4.33, 6.55], [-3.75, 4.33, 8.82], [-5.63, 3.25, 9.56], [-5.63, 3.25, 11.66], [-5.63, 5.42, 12.35], [-3.76, 4.34, 14.68], [-5.63, 5.42, 14.68], [-5.57, 5.47, 16.92], [-5.62, 3.32, 17.76], [-5.56, 4.39, 19.72], [-3.52, 5.29, 19.91], [-7.52, -4.34, 6.53], [-7.52, 4.33, 6.55], [-7.51, 4.33, 8.82], [-9.39, 3.25, 9.56], [0.0, 0.0, 11.66], [-7.51, -4.34, 12.35], [-7.51, 4.34, 14.68], [-7.51, -4.34, 14.68], [-7.48, -4.65, 17.01], [-1.99, 9.56, 17.99], [-6.7, -4.72, 20.93], [-5.05, -3.53, 19.81], [-1.88, 5.42, 6.53], [-7.52, -2.17, 6.55], [-7.51, -2.17, 8.82], [-1.88, 3.25, 9.56], [-1.88, 3.25, 11.66], [-1.88, 5.42, 12.35], [-7.51, -2.17, 14.68], [-1.88, 5.42, 14.68], [-1.79, 5.23, 17.02], [-1.79, 3.09, 17.64], [-1.44, 4.62, 20.64], [-7.5, -0.22, 19.68], [-1.88, -1.09, 6.53], [-1.88, 7.58, 6.55], [-1.87, 7.58, 8.82], [-3.75, 6.5, 9.56], [-3.76, 6.5, 11.66], [-1.88, -1.08, 12.35], [-1.88, 7.59, 14.68], [-1.88, -1.08, 14.68], [-1.83, -1.39, 17.0], [-3.63, 6.25, 17.75], [-4.0, 7.32, 20.91], [-9.33, 2.92, 20.23], [-7.24, 1.59, 31.9], [-2.13, 8.93, 31.9], [-6.78, -0.79, 31.9], [-1.63, 6.49, 30.82], [-8.2, 2.7, 30.07], [-6.32, 0.53, 29.68], [-7.26, -5.96, 28.18], [-6.78, 2.98, 28.19], [-8.67, 1.34, 28.18], [-6.32, 0.49, 26.73], [-1.62, 6.47, 26.24], [-8.17, 2.67, 25.84], [-5.42, -0.6, 24.36], [-7.72, 0.2, 24.28], [-5.96, 1.85, 24.31], [-8.35, 3.01, 22.95], [-6.25, 0.35, 22.27], [-1.69, 6.69, 22.01], [-6.3, -3.29, 31.9], [-1.19, 4.05, 31.9], [-7.72, 4.08, 31.9], [-0.69, 1.62, 30.82], [-7.26, -2.18, 30.07], [-5.38, -4.35, 29.68], [-8.2, -1.09, 28.18], [-5.84, -1.9, 28.19], [-7.73, -3.54, 28.18], [-5.41, -4.34, 26.72], [-0.7, 1.65, 26.25], [-7.28, -2.18, 25.69], [-6.34, 4.29, 24.33], [-6.79, -4.51, 24.33], [-4.83, -3.03, 24.37], [-7.25, -2.29, 22.62], [-5.19, -4.3, 22.39], [-1.32, 1.51, 21.92], [-3.49, 4.84, 31.9], [-5.88, 5.67, 31.9], [-3.03, 2.46, 31.9], [-5.38, 3.24, 30.82], [-4.44, 5.95, 30.07], [-2.56, 3.78, 29.68], [-3.51, -2.71, 28.18], [-3.03, 6.23, 28.19], [-4.91, 4.59, 28.18], [-2.56, 3.81, 26.72], [-5.4, 3.21, 26.26], [-4.45, 5.98, 25.86], [-1.68, 2.76, 24.29], [-4.02, 3.49, 24.33], [-2.15, 5.15, 24.28], [-4.45, 5.73, 22.96], [-2.74, 3.85, 22.26], [-5.53, 3.09, 21.8], [-2.55, -0.03, 31.9], [-4.94, 0.8, 31.9], [-3.96, 7.34, 31.9], [-4.44, -1.64, 30.82], [-3.5, 1.08, 30.07], [-1.63, -1.09, 29.68], [-4.45, 2.17, 28.18], [-2.09, 1.35, 28.19], [-3.97, -0.29, 28.18], [-1.59, -1.08, 26.75], [-4.46, -1.64, 26.28], [-3.49, 1.07, 25.95], [-2.53, 7.64, 24.37], [-2.96, -1.32, 24.44], [-1.18, 0.34, 24.34], [-3.78, 1.1, 23.17], [-1.55, -0.98, 22.41], [-4.17, -1.7, 22.24]], "largest_force_eV_per_A": 0.037}, "notes_on_the_results": {"warnings": ["The joined cell has rearranged, moving an atom of Cu in CuS by 2.9 Å, and another search could end elsewhere.", "The crystals have begun to react or mix, and the values include that. These atoms have lost at least half of their shortest bonds to their own crystal, and are bonded to the other: 1 S of CuS (from S to Ni) and 2 S of CuS (from Cu to Ni)."]}, "run_times": ["structure search with the learned potential PET-MAD and D3 (156 atoms): 719 s on 16 vCPUs (AMD EPYC).", "r²SCAN+rVV10 relaxation of a slab in our DFT code, 7 runs (72 to 156 atoms): 53 to 3,000 s each on 16 vCPUs (AMD EPYC, Intel Xeon).", "r²SCAN+rVV10 single point of a slab in our DFT code, 7 runs (72 to 156 atoms): 97 to 853 s each on 16 vCPUs (Intel Xeon)."]}